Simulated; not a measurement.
{"formula": "AlNSCl3", "space_group": "P2_1/c", "property": "electric field gradients and quadrupole couplings", "method": {"name": "r²SCAN+rVV10", "program": "dft", "known_error": "In our tests on 74 crystals, 83 quadrupole couplings of various elements lay typically 10% from the measured ones, and within 25% four times in five, though small ones can be far off."}, "notes": ["The gradients are for atoms at rest. Vzz is the tensor's principal value of largest size. A coupling is the size of eQVzz/h, for the isotope's tabulated quadrupole moment Q (Stone, IAEA, INDC(NDS)-0833, 2021). A site's number counts its element's sites in the structure's order.", "The remaining notes are on the crystal's structure and ground state.", "In a crystal of molecules, the gap in r²SCAN+rVV10 was typically 35 to 45% narrower than by G₀W₀ in our tests."], "values": {"sites": {"Al": {"Vzz_1e21_V_per_m2": 1.91, "asymmetry": 0.65, "isotope": "27Al", "quadrupole_coupling_size_MHz": 6.75, "highest_NQR_line_MHz": 1.89}, "N": {"Vzz_1e21_V_per_m2": 5.44, "asymmetry": 0.11, "isotope": "14N", "quadrupole_coupling_size_MHz": 2.69, "highest_NQR_line_MHz": 2.09}, "S": {"Vzz_1e21_V_per_m2": 21.0, "asymmetry": 0.79, "isotope": "33S", "quadrupole_coupling_size_MHz": 35.2, "highest_NQR_line_MHz": 19.3}, "Cl1": {"Vzz_1e21_V_per_m2": 11.5, "asymmetry": 0.42, "Vzz_axis": "towards a neighbouring Al", "isotope": "35Cl", "quadrupole_coupling_size_MHz": 22.8, "highest_NQR_line_MHz": 11.7}, "Cl2": {"Vzz_1e21_V_per_m2": 12.1, "asymmetry": 0.13, "Vzz_axis": "towards a neighbouring Al", "isotope": "35Cl", "quadrupole_coupling_size_MHz": 23.9, "highest_NQR_line_MHz": 12.0}, "Cl3": {"Vzz_1e21_V_per_m2": 9.8, "asymmetry": 0.66, "Vzz_axis": "towards a neighbouring Al", "isotope": "35Cl", "quadrupole_coupling_size_MHz": 19.4, "highest_NQR_line_MHz": 10.4}}}, "structure": {"cell": {"a": 7.264, "b": 9.389, "c": 9.314, "beta": 117.49}, "sites": [["Al", "4e", 0.2609, 0.1318, 0.1606], ["N", "4e", 0.3958, 0.0439, 0.0463], ["S", "4e", 0.3488, 0.5351, 0.3744], ["Cl", "4e", 0.0872, 0.5271, 0.7086], ["Cl", "4e", 0.1095, 0.18, 0.5439], ["Cl", "4e", 0.4524, 0.6726, 0.1277]], "relaxed_in": "r²SCAN+rVV10", "starting_structure": "a calculated one from the Materials Cloud three-dimensional crystals database, as copied in the data set Massive Atomic Diversity"}, "ground_state": {"method": "r²SCAN+rVV10", "program": "dft", "energy_above_hull_meV_per_atom": 180, "magnetic_order": "none"}, "notes_on_the_results": {"notes": ["By Löwdin's projections, Cl1's p orbital along the axis of Vzz holds 1.69 electrons, and the two across it 1.88 each on average; Cl2's p orbital along the axis of Vzz holds 1.69 electrons, and the two across it 1.89 each on average; Cl3's p orbital along the axis of Vzz holds 1.71 electrons, and the two across it 1.89 each on average. These counts move charge from anions to cations, so they compare only between sites with like neighbours, and to about 0.03 electron. In our tests such counts followed large changes of a gradient, but not always those of about 10%."]}, "run_times": {"this_property": ["r²SCAN+rVV10 single point with electric field gradients (24 atoms, 72 k-points): 13 s on 16 vCPUs (Intel Xeon).", "r²SCAN+rVV10 single point (24 atoms, 72 k-points): 25 s on 16 vCPUs (Intel Xeon).", "Together these used 10 vCPU-minutes."]}}